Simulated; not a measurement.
{"formula": "Sc4AlC2Sb", "space_group": "P-6m2", "property": "relaxed structure and formation energy", "method": {"name": "r²SCAN", "program": "dft", "known_error": "On alloys and other crystals with few anions or none in our tests, it missed measured formation enthalpies by 0.05 eV per atom and volumes by 1.5% on average. Its competing phases and elements may have used any of our builds. Put on one zero, their energies agreed within 0.13 meV per atom in nine of ten, but about one magnetic run in fifty ended in another state."}, "notes": ["A learned potential took the relaxation's first steps, and DFT finished it. No distortion of lower symmetry was looked for, except any that an order of spins or orbitals brings, so the crystal may be unstable against one.", "The values with spin–orbit coupling rest on a further run, with no atom moved. All the others leave it out.", "The hull is built from a list of measured and predicted phases of these elements, in the same method. Most of those were relaxed by a learned potential and then loosely by DFT, which in a few left the potential's cell as it was.", "In our tests the cohesive energies of 22 transition metals missed by 0.4 eV per atom on average, and a compound carries its elements' errors in proportion.", "The states at the Fermi level are averaged over about 0.1 eV.", "A label such as Sc1 counts that element's sites, in the structure's order.", "Our list of phases has no other structure of this formula, so none was compared."], "values": {"formation_energy_eV_per_atom": -0.697, "energy_above_hull_meV_per_atom": 104, "cohesive_energy_eV_per_atom": 5.38, "band_gap_eV": 0.0, "states_at_fermi_level_per_eV_per_atom": 0.27, "unenhanced_sommerfeld_coefficient_mJ_per_K2_per_mol_of_atoms": 0.64, "density_g_per_cm3": 4.1, "volume_Å3_per_atom": 17.83, "magnetic_order": "none", "formation_energy_with_spin_orbit_eV_per_atom": -0.697, "band_gap_with_spin_orbit_eV": 0.0, "states_at_fermi_level_with_spin_orbit_per_eV_per_atom": 0.27, "dimensions_of_bonding": 3, "is_polar": false, "nearest_neighbours_Å": {"Sc–C": 2.26, "Sc–Sb": 3.11, "Sc–Al": 3.12}, "neighbours": {"Sc1": "3 C at 2.26 Å, 3 Sb at 3.11 Å and 9 Sc (3 at 3.11 and 6 at 3.36 Å)", "Sc2": "3 C at 2.32 Å, 9 Sc (3 at 3.11 and 6 at 3.36 Å) and 3 Al at 3.12 Å", "Al": "6 Sc at 3.12 Å", "C": "6 Sc (3 at 2.26 and 3 at 2.32 Å) [CSc₆ octahedron, angles 86 to 96°]", "Sb": "6 Sc at 3.11 Å and 6 Sb at 3.36 Å [anticuboctahedron]"}, "shortest_distances_of_other_pairs_Å": {"Al–Al": 3.36}, "lowest_mixture_of_other_formulas": [{"formula": "Sc5Al3C4", "space_group": "P4/mbm", "share_of_atoms": 0.5, "formation_energy_eV_per_atom": -0.649, "structure_is_by_analogy": true}, {"formula": "Sc4CSb2", "space_group": "I4/mmm", "share_of_atoms": 0.292, "formation_energy_eV_per_atom": -0.993, "structure_is_from": "OQMD"}, {"formula": "Sc3CSb", "space_group": "Pm-3m", "share_of_atoms": 0.208, "formation_energy_eV_per_atom": -0.895, "structure_is_from": "OQMD"}], "energy_above_that_mixture_meV_per_atom": 104}, "structure": {"cell": {"a": 3.358, "c": 14.606}, "sites": [["Sc", "2g", 0, 0, 0.3339], ["Sc", "2h", "1/3", "2/3", 0.167], ["Al", "1a", 0, 0, 0], ["C", "2i", "2/3", "1/3", 0.2544], ["Sb", "1d", "1/3", "2/3", 0.5]], "relaxed_in": "r²SCAN", "before_relaxation": {"source": "a calculated one from the Open Quantum Materials Database", "space_group": "P-6m2", "cell": {"a": 3.358, "c": 14.639}, "sites": [["Sc", "2g", 0, 0, 0.3325], ["Sc", "2h", "1/3", "2/3", 0.1658], ["Al", "1a", 0, 0, 0], ["C", "2i", "2/3", "1/3", 0.2528], ["Sb", "1d", "1/3", "2/3", 0.5]]}}, "notes_on_the_results": {"notes": ["Through its 3 C, each Sc shares edges with 3 Sc, and corners with 9 Sc (Sc–C–Sc 93 to 178°). That count leaves out Al and Sb.", "The formation energy is relative to hcp Sc (ferromagnetic in r²SCAN, unlike the real metal; the moments lower that metal by about 40 meV per Sc atom), fcc Al, graphite and rhombohedral Sb.", "No lower state came from starting with parallel spins. The first, coarse run had moments, which died in the relaxation."]}, "run_times": {"relaxation_and_ground_state": ["The learned potential PET-MAD, first guess at the structure, which DFT may not use (8 atoms): 11 s on 4 vCPUs (AMD EPYC).", "r²SCAN single point, 5 runs (8 atoms): from 9 s (98 k-points, spin-polarised) to 15 s (363 k-points, spin-polarised, light settings) on 4 vCPUs, summing to 58 s.", "r²SCAN relaxation, 2 runs (8 atoms, 363 k-points, spin-polarised, 6 steps): 12 s each on 16 vCPUs (AMD EPYC).", "r²SCAN single point with band energies (8 atoms, 432 k-points, bands at 150 k-points): 18 s on 4 vCPUs (AMD EPYC).", "r²SCAN single point with density of states (8 atoms, 162 k-points, 1,296-point k-mesh for the density of states): 11 s on 4 vCPUs (AMD EPYC).", "r²SCAN+SOC single point with density of states (8 atoms, 162 k-points, 1,296-point k-mesh for the density of states): 15 s on 16 vCPUs (AMD EPYC).", "Together these used 17 vCPU-minutes."]}}